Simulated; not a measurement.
{"formula": "C4H8Cl4O2Te", "space_group": "Cmcm", "property": "spin–orbit splittings at the band edges", "method": {"name": "r²SCAN with spin–orbit coupling", "program": "dft", "known_error": "In our tests on 11 semiconductors with no atom heavier than tellurium, r²SCAN's split-off energies were typically 5% under the measured ones (in Carrier and Wei, arXiv:cond-mat/0403409), while its gaps are usually too narrow, and its spin splittings have had only one test against measurement (Sakano et al., arXiv:1205.3005)."}, "notes": ["The bands, and so the gap, were made self-consistent with spin–orbit coupling, with no atom moved.", "The crystal has an inversion, which with time reversal keeps every level twofold, so no band's spins are split.", "Coordinates of k are in the reciprocal axes of the conventional cell.", "The remaining notes are on the crystal's structure and ground state.", "In a crystal of molecules, the gap in r²SCAN+rVV10 was typically 35 to 45% narrower than by G₀W₀ in our tests.", "With spin–orbit coupling a gap in r²SCAN+rVV10 is usually too narrow, so it needn't be nearer the real one than the gap without."], "values": {"r²SCAN_gap_without_the_coupling_eV": 2.86, "r²SCAN_gap_with_the_coupling_eV": 2.74, "valence_top_at": "near k = (0, 0.75, 0)", "conduction_bottom_at": "near k = (0.5, 0, 0)", "valence_spin_splitting_meV": 0, "valence_spin_splitting_coefficient_α_eV_Å": 0, "conduction_spin_splitting_meV": 0, "conduction_spin_splitting_coefficient_α_eV_Å": 0}, "structure": {"cell": {"a": 9.54, "b": 7.779, "c": 13.347}, "sites": [["C", "16h", 0.1234, 0.0791, 0.0326], ["H", "16h", 0.1245, 0.1954, 0.5138], ["H", "16h", 0.2132, 0.078, 0.0831], ["O", "8f", 0, 0.0803, 0.0945], ["Te", "4c", 0, 0.2866, 0.25], ["Cl", "8f", 0, 0.4944, 0.1209], ["Cl", "8g", 0.2379, 0.8004, 0.25]], "relaxed_in": "r²SCAN+rVV10", "starting_structure": "a measured one from the Crystallography Open Database"}, "ground_state": {"method": "r²SCAN+rVV10", "program": "dft", "energy_above_hull_meV_per_atom": 178, "magnetic_order": "none"}, "notes_on_the_results": {"notes": ["Without the coupling, neither edge is a threefold level that lies clear of the other bands, so no split-off energy is given.", "The remaining notes are on the crystal's structure and ground state.", "Its volume ends 7% smaller than in the measured structure from which it began. The calculation leaves out thermal and zero-point expansion.", "The crystal's relaxation began in space group P2_1/m with 38 atoms in the primitive cell, and ended within 0.03 Å of the higher symmetry of space group Cmcm."]}, "run_times": {"this_property": ["r²SCAN single point (38 atoms, 18 k-points): 20 s on 4 vCPUs (Intel Xeon).", "r²SCAN single point (38 atoms, 80 k-points): 14 s on 16 vCPUs (AMD EPYC).", "r²SCAN single point with band energies, 2 runs (38 atoms, 18 k-points): 11 s (bands at 41 k-points) and 15 s (bands at 60 k-points) on 16 vCPUs (AMD EPYC).", "r²SCAN+SOC single point with band energies (38 atoms, 18 k-points, with a search for the band edges over many further k-points): 37 s on 16 vCPUs (Intel Xeon).", "Together these used 22 vCPU-minutes."]}}